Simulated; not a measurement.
{"formula": "AgPt2Se3", "space_group": "P-3m1", "property": "refractive index and optical absorption", "method": {"name": "r²SCAN by independent particles, moved to HSE06's gap, without excitons, local fields, phonons or spin–orbit coupling", "program": "dft", "known_error": "In our tests on 54 crystals with direct gaps over 1.2 eV, it missed the refractive index measured below the gap by 3% on average, while Abbe numbers were about a quarter too high, and absorption near the edge was often only half the measured."}, "notes": ["The onsets share the error of HSE06's gap. In our tests on nine compounds of Pd, Pt or Ir without moments, none an oxide, fluoride or chloride, HSE06 missed the measured gap by 0.3 eV on average, either way.", "The remaining notes are on the crystal's structure and ground state.", "r²SCAN puts Cu's and Ag's filled d levels too high, so such a compound's gap is typically 0.6 to 1.1 eV too narrow, and can close."], "caution": "Some of these results are doubtful; see the notes after them.", "structure": {"cell": {"a": 7.42, "c": 5.248}, "sites": [["Ag", "2d", "1/3", "2/3", 0.3497], ["Pt", "1a", 0, 0, 0], ["Pt", "3e", 0.5, 0, 0], ["Se", "6i", 0.1729, 0.8271, 0.7605]], "relaxed_in": "r²SCAN", "starting_structure": "a calculated one, made by putting other elements into a structure from the Materials Project or the Crystallography Open Database and relaxing it with the learned potential PET-OMat"}, "values": {"refractive_index_at_long_wavelengths": 4.56, "electronic_permittivity": 20.8, "refractive_index_at_589_nm": 3.75, "refractive_index_at_589_nm_by_polarisation": {"across c": 3.61, "along c": 4.05}, "birefringence_at_long_wavelengths": 1.116, "birefringence_at_589_nm": 0.442, "abbe_number": null, "onset_of_direct_absorption_at_1_per_μm_eV": 0.96, "onset_above_band_gap_eV": 0.35, "onset_of_direct_absorption_at_10_per_μm_eV": 1.07, "direct_absorption_at_589_nm_per_μm": 34, "efficiency_of_an_ideal_solar_cell_0.5_μm_thick_by_direct_absorption_percent": 15.9}, "ground_state": {"method": "r²SCAN", "program": "dft", "energy_above_hull_meV_per_atom": 0, "magnetic_order": "none"}, "notes_on_the_results": {"notes": ["Every transition is moved up by 0.42 eV, which makes the least direct gap 0.77 eV, as in HSE06. The band gap in HSE06 is 0.61 eV, and without phonons nothing is absorbed between the two.", "The transition across r²SCAN's least direct gap, at M, is forbidden or nearly so: its Kane energy 2|p|²/m is under 0.01 eV. The first transition at that point whose mean Kane energy is 1 eV or more lies 0.30 eV higher.", "Some polarisation reaches 1 per μm at 0.92 eV, and at 1.02 eV all of them do, a spread of 0.10 eV. By axis, it is first reached at 0.92 eV across c and 1.02 eV along c.", "Up to 8 eV, the mean ε₂, smoothed by 0.1 eV, has peaks of 23 at 1.3 eV, 20 at 2.7 eV and 7.8 at 5.2 eV.", "Light of 589 nm lies above the direct gap, so the index there is the real part of a complex one, which we haven't tested and which can change fast with the wavelength. The mean index rises by 0.6388 from 656 to 486 nm, for an Abbe number of 4.3, which doesn't count, since the crystal absorbs at or near those wavelengths.", "Sunlight (AM1.5G) offers 61.8 mA/cm² above the band gap of 0.61 eV, of which a film 500 nm thick on a mirror, with no reflection at its front, absorbs 51.1 by direct transitions. With only the radiative loss of a perfect absorber with that gap, a film's efficiency would be 15.9%. That is as uncertain as the absorption near the edge.", "The shift exceeds the gap that it corrects, so the strength of the absorption near the edge is uncertain. If p, d or f levels of Pt form a band edge, spin–orbit coupling mixes them, which can brighten a weak or forbidden transition, though not one that parity forbids, and can shrink the spread between polarisations."]}, "run_times": {"this_property": ["HSE06 single point with band energies, 2 runs (12 atoms, 80 k-points, bands at 7 k-points): 47 to 55 s each on 16 vCPUs (AMD EPYC).", "HSE06 single point (12 atoms, 80 k-points): 44 s on 16 vCPUs (Intel Xeon).", "r²SCAN single point with independent-particle optics (12 atoms, 175 k-points, 171 bands, k·p interpolation between the k-points): 80 s on 4 vCPUs (AMD EPYC).", "r²SCAN single point with independent-particle optics (12 atoms, 175 k-points, 1 k-point for the optics, 36 empty bands): 23 s on 4 vCPUs (AMD EPYC).", "Together these used 46 vCPU-minutes."]}}